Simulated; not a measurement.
{"formula": "Ba2YMnS5", "space_group": "Cmc2_1", "property": "magnetic ordering temperature, exchange couplings and magnons", "method": {"name": "r²SCAN linear response, with a classical Monte Carlo", "program": "The DFT code and UppASD 6.0.2", "known_error": "On insulators it came within a fifth of the measured ordering temperature for 10 of 16 in our first test, but within a quarter for only 3 of 11 in a second, where it gave 0.5 to 5 times the measured one."}, "notes": ["The spins are turned slightly, with all the electrons free to relax, and the energy is mapped on E = −Σ J e·e over pairs of unit vectors, so a positive J favours parallel spins.", "The response is on a k-mesh of 45 points, with 372 empty bands and a smearing of 0.05 eV.", "The Curie–Weiss temperature is much rougher than an ordering temperature, and can have the wrong sign where couplings compete.", "A coupling's neighbours are the number of such pairs that an atom of its first site has, on average.", "With the same couplings, quantum spins S would have mean-field and Curie–Weiss temperatures (S + 1)/S times as large as these classical ones.", "For Cr, Mn, Fe and Ni, r²SCAN's couplings are about 1.1 to 1.7 times too strong (judging by Alaei et al., arXiv:2504.15764). Classical spins order too low, which partly hides that in the temperature.", "The remaining notes are on the crystal's structure and ground state.", "r²SCAN+rVV10 can choose the wrong magnetic order, or give one to a crystal that really has none."], "caution": "Some of these results are doubtful; see the notes after them.", "values": {"neel_temperature_K": 95, "mean_field_temperature_K": 272, "curie_weiss_temperature_K": -216, "model_keeps_the_order": true, "magnon_bandwidth_meV": 37, "fastest_magnon_speed_km_per_s": 21, "mean_spins_with_what_they_induce_μB": {"Mn": 3.84}, "chief_couplings": [{"pair": "Mn–Mn", "distance_Å": 4.16, "neighbours": 2, "spins": "opposed", "J_meV": -27.4}, {"pair": "Mn–Mn", "distance_Å": 6.61, "neighbours": 2, "spins": "opposed", "J_meV": -3.7}, {"pair": "Mn–Mn", "distance_Å": 7.81, "neighbours": 4, "spins": "parallel", "J_meV": 2.0}, {"pair": "Mn–Mn", "distance_Å": 9.06, "neighbours": 4, "spins": "half opposed", "J_meV": 0.11}]}, "structure": {"cell": {"a": 4.165, "b": 17.641, "c": 12.661}, "sites": [["Ba", "4a", 0, 0.1226, 0], ["Ba", "4a", 0, 0.1282, 0.3543], ["Y", "4a", 0, 0.1974, 0.6644], ["Mn", "4a", 0, 0.4459, 0.2566], ["S", "4a", 0, 0.0326, 0.6814], ["S", "4a", 0, 0.3078, 0.0262], ["S", "4a", 0, 0.3172, 0.3136], ["S", "4a", 0, 0.3448, 0.6761], ["S", "4a", 0, 0.5005, 0.4137]], "relaxed_in": "r²SCAN+rVV10", "starting_structure": "a calculated one from the Alexandria database"}, "ground_state": {"method": "r²SCAN+rVV10", "program": "dft", "energy_above_hull_meV_per_atom": 57, "magnetic_order": "antiferromagnetic"}, "notes_on_the_results": {"notes": ["With all its spins parallel, the crystal lies 25 meV per spin above this order in r²SCAN+rVV10, which is far less than in the model. So its spins don't follow the model, and none of these values can be relied on.", "In this calculation it is an insulator, with a gap of 0.29 eV. That is judged on a k-mesh, between whose points so narrow a gap may close.", "All of one atom's couplings add up to: Mn +70.2 meV. In such a sum each counts as positive where it favours this order. The model fades them out between 7 and 14 Å, and each sum is of the faded ones, though the chief couplings are given whole. In the model, parallel spins lie 63 meV per spin above this order, with the structure held.", "In the model this order is stable against every small turn, so no spiral, canting or other order lies lower.", "In one direction its order has next to no stiffness, since its layers or chains are hardly coupled or since couplings cancel, and a lone layer or chain of such spins never quite orders. So the Monte Carlo's figure is only an estimate: the temperature at which the order spreads across the finite sample that was simulated, or across one of its layers. Whether and where the real crystal orders would depend on its anisotropy and on quantum fluctuations, which are left out.", "The magnons are from linear spin-wave theory without anisotropy. The long waves' speed in the slowest direction couldn't be settled.", "The remaining notes are on the crystal's structure and ground state.", "Against the structure on which the magnetic orders were first compared, the lowest one's relaxation shifts atoms by up to 0.10 Å.", "Calculated moments can open a gap as narrow as this crystal's in one that is really a metal, as r²SCAN's do in TaSe₂, though a real gap may also be wider."]}, "run_times": {"this_property": ["r²SCAN single point (36 atoms, 20 k-points, spin-polarised, light settings): 30 s on 16 vCPUs (AMD EPYC).", "r²SCAN single point with exchange couplings (36 atoms, 45 k-points, spin-polarised): 14 min on 32 vCPUs (AMD EPYC).", "UppASD, classical Heisenberg Monte Carlo temperature scan with the model's ground state and spin waves (4 spins and 100 couplings per cell, supercells of some thousands of spins): 36 s on 16 vCPUs (AMD EPYC).", "Together these used 7.6 vCPU-hours."]}}